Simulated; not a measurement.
{"formula": "BaCuSe2", "space_group": "P4/nmm", "property": "Bader charges", "method": {"name": "r²SCAN+rVV10, with Bader's analysis of the density", "program": "our DFT code", "known_error": "In our tests on over 100 crystals, our DFT code's and VASP's mean charges of an element differed by 0.01 e in the median, and by about 0.3 e at most, in perchlorates, where our DFT code's match a calculation with all the electrons."}, "notes": ["Sites are numbered by element in the order of the structure's list, and are given only where an element's atoms differ by 0.05 e or more.", "A Bader charge is not an oxidation state: in a salt it's usually smaller, and in an alloy it also counts how the atoms share the space.", "Our own script averages the atoms' charges, and gives any maximum of the density on a bond between two like atoms of a non-metal or metalloid to those atoms.", "Electrons between the atoms, as in an electride, count as an atom's unless the density has a maximum there."], "values": {"mean_charges_e": {"Ba": 1.45, "Cu": 0.42, "Se": -0.93}, "charges_of_unlike_sites_e": {"Se1": -0.66, "Se2": -1.21}, "mean_basin_volumes_Å3": {"Ba": 26.5, "Cu": 13.0, "Se": 30.4}}, "structure": {"origin_choice": 2, "cell": {"a": 4.616, "c": 9.422}, "sites": [["Ba", "2c", 0.25, 0.25, 0.2998], ["Cu", "2c", 0.25, 0.25, 0.8977], ["Se", "2a", 0.75, 0.25, 0], ["Se", "2c", 0.25, 0.25, 0.6437]], "relaxed_in": "r²SCAN+rVV10", "starting_structure": "a calculated one, made by putting other elements into a structure from the Materials Project or the Crystallography Open Database and relaxing it with the learned potential PET-OMat"}, "ground_state": {"method": "r²SCAN+rVV10", "program": "our DFT code", "energy_above_hull_meV_per_atom": 0, "magnetic_order": "none"}, "run_times": {"this_property": ["Our DFT code, r²SCAN+rVV10 single point with Bader charges (8 atoms, 432 k-points): 27 s on 4 vCPUs (AMD EPYC)."]}}